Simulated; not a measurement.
{"step": "H2* + Br* → HBr* + H*", "face": "HfN(100)", "about": "Part of a network of reactions for the thermal atomic layer deposition of HfN on itself. The slab was cut from the crystal at rev-vdW-DF2's lattice (a = 4.529 Å), and is 6.9 Å thick, with its lowest 50% of atoms held and Hf and N outermost. In rev-vdW-DF2 it had the lowest surface energy of 6 endings with the film's own formula, of 6 low-index faces that aren't polar, each in its smallest cell. In rev-vdW-DF2's tests of this slab with Cl, CO and an adatom, a finer k-mesh than the energies' moved an energy of adsorption by up to 0.02 eV (1.1%), a wider cell (where the site was the same) by 0.01 eV (0.6%), and more held layers by 0.07 eV (3.0%), where the percentages are of those energies' mean size. Its low work function can bring the program's warning of density in the vacuum, but 7.5 Å more vacuum moved the energies of NH₃, NH₂ and Br by at most 0.001 eV (0.1% of their binding). Vibrations are taken on a rigid slab, so by the reduced mass the stretch of a bond to one of its N, other than H's, can be a quarter or more too low.", "method": "Plane-wave PAW DFT in our DFT code. rev-vdW-DF2 made the structures and vibrations, from starts that learned potentials proposed, and r²SCAN+rVV10, optB88-vdW and RPBE are single points on those structures. optB88-vdW is close kin to rev-vdW-DF2, so their agreement shows little, and RPBE has no dispersion, so it binds large fragments too weakly. A star marks what is adsorbed. Each fragment is alone in its cell on a clean face, where a film that grows is crowded and rough. Energies are electronic, with no zero-point energy unless they say so. The slab is Hf40N40, with its lowest 40 atoms held, in a cell of 1.03 nm² by 25 Å, with a dipole correction. Its k-mesh is 2×2 shifted for structures and 3×3 for energies, which are extrapolated from a Gaussian smearing of 0.2 eV. Each energy had a search for lower electronic states. rev-vdW-DF2's also tested for a magnet, and the other methods have spin only where it found one. Wavenumbers are with the slab held still, so by the reduced mass the stretch of a bond to one of its atoms is too low, by up to about half where that atom is much the lighter. Reactants and products are each at their lowest found, and apart, from runs that aren't among those timed here. For a metal complex that any cycle doses, a whole silane, H2, O2, O3 and N2O, that is only among the forms in which it lands from the gas. Atoms count as bonded within 1.22 times the sum of their covalent radii plus 0.1 Å, and hollows of different stacking aren't told apart.", "search": "The learned potential PET-MAD began 18 scans and 40 guesses with the bonds half made, and refined the lowest, which it also tried at 24 other places. Another learned potential climbed from 32 copies of the lowest tops. DFT tried 3 of the lowest paths, and a lower one may exist. Moves between sites and conformers are taken to be faster than the step. One calculator jumped between all these structures, which is the likely cause of any warning on its trajectory's energy.", "known_errors": ["Against 15 barriers of small molecules on Ru, Rh, Ir and NiAl, derived from measurements (three are those of functionals that match molecular beams, one of them RPBE), the mean absolute error was 0.41 eV (46% of the mean size) in rev-vdW-DF2, 0.50 (55%) in r²SCAN+rVV10, 0.35 (39%) in optB88-vdW and 0.16 (18%) in RPBE. On average rev-vdW-DF2 put the 7 from the gas 0.56 eV (77%) too low, the 5 splittings on the surface 0.29 eV (31%) too low and the 3 recombinations 0.28 eV (22%) too high. In rev-vdW-DF2, 29 differences between them of over 0.2 eV (0.87 on average) were 58% off, and 86% had the right sign. So rev-vdW-DF2 missed our pass mark (0.2 eV and 25%, with differences under 50% off and 85% right in sign). RPBE met it. Trends between faces are barely tested. No measured case had a halogen, a precursor or a large ligand, or was on Mo or a silicide.", "A random 162 steps were searched again on PET-MAD alone, about three times as hard and from another seed. In rev-vdW-DF2 its top was over 0.1 eV lower (about 14% of a typical barrier) in 24, and that much higher in 11. Only 10 of the lower ones were converged saddles that lead to the products, and those were at most 0.5 eV lower.", "As a test of the program alone, VASP made r²SCAN+rVV10 single points on the same structures for 1099 steps of smaller fragments without spin. Its barriers differed from our DFT code's by a mean 0.004 eV (0.6% of their mean size), and by at most 0.03."], "outcome": "On the lowest proposed path DFT couldn't converge this step's saddle, so the barrier is only an estimate, which may be too high or too low. The top is no stationary point: DFT relaxed it with its reacting coordinates held where PET-MAD's path was highest, and with springs on any other bond within the adsorbate that was about to part. ", "in_rev-vdW-DF2": {"apart": {"H2*": "H to 1 Hf (×2)", "Br*": "Br to 1 Hf", "H*": "H to 1 Hf"}, "at_the_top": {"bonds_to_the_slab_Å": {"H2–Hf(s)": [1.91], "Br3–Hf(s)": [2.92]}, "own_bonds_Å": {"H1–Br3": 1.44}, "bader_charge_e": -0.68, "bader_charges_e": {"H1": 0.08, "H2": -0.59, "Br3": -0.18}, "work_function_eV": {"clean": 2.87, "with_it": 3.27}, "d_band_centre_of_the_bonded_atoms_when_clean_eV": 1.44, "largest_move_of_a_slab_atom_Å": 0.23, "wavenumbers_cm-1": "388i 210i 36 68 89 432 476 1496 2144", "structure_Å": "H1 0.00 0.00 2.75; H2 0.29 3.96 1.99; Br3 1.26 0.70 2.82; Hf(s) 0.29 3.97 0.08; Hf(s) 1.32 0.92 -0.10"}}, "notes": ["HBr* has no energy, as it relaxed to Br* + H*."], "doubts": ["Some of these results are doubtful; see the notes after them."], "notes_on_the_results": {"doubts": ["No minimum was found for HBr on this face, so the barrier leaves out the products. With HBr as a gas they lie 2.36 eV above the reactants in rev-vdW-DF2, and 0.44 eV above this top, so freeing it takes at least that much more."]}, "run_times": ["a search for a fragment's poses with the learned potential PET-MAD (82 atoms): 147 s on 16 vCPUs (Intel Xeon).", "a search for a step's saddles with the learned potential PET-MAD (83 atoms): 1,982 s on 16 vCPUs (AMD EPYC).", "rev-vdW-DF2 search for a saddle and its ends in our DFT code, with the learned potential PET-MAD choosing the steps, 2 runs (83 atoms): 688 to 9,483 s each on 16 vCPUs (AMD EPYC, Intel Xeon).", "rev-vdW-DF2 relaxation of a slab in our DFT code (80 atoms): 41 s on 16 vCPUs (AMD EPYC).", "rev-vdW-DF2 single point on a slab in our DFT code, with a search for lower electronic states, 3 runs (80 to 83 atoms): 50 to 683 s each on 16 vCPUs (AMD EPYC, Intel Xeon).", "r²SCAN+rVV10 single point on a slab in our DFT code, with a search for lower electronic states, 2 runs (80 to 83 atoms): 185 to 543 s each on 16 vCPUs (AMD EPYC, Intel Xeon).", "optB88-vdW single point on a slab in our DFT code, with a search for lower electronic states, 2 runs (80 to 83 atoms): 68 to 75 s each on 16 vCPUs (AMD EPYC).", "RPBE single point on a slab in our DFT code, with a search for lower electronic states, 2 runs (80 to 83 atoms): 46 to 60 s each on 16 vCPUs (AMD EPYC).", "searches for saddles and their ends with a learned potential, and not DFT (83 atoms): 33 s on one shared H100.", "rev-vdW-DF2 force constants of an adsorbate by finite differences in our DFT code (83 atoms): 579 s on 16 vCPUs (Intel Xeon)."]}